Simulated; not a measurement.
{"formula": "Na3Pa3UN8", "space_group": "R-3m", "property": "refractive index and optical absorption", "method": {"name": "r²SCAN with spin–orbit coupling, by independent particles, with the shift that would give HSE06's gap without the coupling, and without excitons, local fields or phonons", "program": "dft", "known_error": "In our tests it missed 15 measured gaps of compounds of Tl, Pb or Bi by 0.4 eV on average, mostly too low, and eight refractive indices were 4% too high."}, "notes": ["Each transition is smeared by 0.1 eV, which limits how well an onset is placed.", "The remaining notes are on the crystal's structure and ground state.", "Few compounds of Pa have been made, so a missing competing phase is likelier than usual.", "One of its competing phases is an azide, and r²SCAN makes azides too stable beside N₂. So an azide can seem stable though the real one would release energy by giving off N₂.", "In our tests against measurement, r²SCAN bound U₂N₃ too strongly, by 0.12 to 0.15 eV per atom, though it had UN's formation energy right.", "The gap in r²SCAN is typically 20 to 30% too narrow, by our tests.", "With spin–orbit coupling a gap in r²SCAN is usually too narrow, so it needn't be nearer the real one than the gap without."], "structure": {"cell": {"a": 7.101, "c": 16.847}, "sites": [["Na", "9d", 0.5, 0, 0.5], ["Pa", "9e", 0.5, 0, 0], ["U", "3a", 0, 0, 0], ["N", "6c", 0, 0, 0.2718], ["N", "18h", 0.1598, 0.8402, 0.0577]], "relaxed_in": "r²SCAN", "starting_structure": "a calculated one from the Alexandria database"}, "values": {"refractive_index_at_long_wavelengths": 2.39, "electronic_permittivity": 5.72, "refractive_index_at_589_nm": 2.51, "refractive_index_at_589_nm_by_polarisation": {"across c": 2.68, "along c": 2.13}, "birefringence_at_long_wavelengths": 0.486, "birefringence_at_589_nm": 0.558, "abbe_number": 15, "onset_of_direct_absorption_at_1_per_μm_eV": 3.13, "onset_above_band_gap_eV": 0.37, "onset_of_direct_absorption_at_10_per_μm_eV": 3.76, "direct_absorption_at_589_nm_per_μm": 0, "efficiency_of_an_ideal_solar_cell_0.5_μm_thick_by_direct_absorption_percent": 3.8}, "ground_state": {"method": "r²SCAN", "program": "dft", "energy_above_hull_meV_per_atom": 60, "magnetic_order": "none"}, "notes_on_the_results": {"notes": ["Every transition is moved up by 1.36 eV, which without the coupling would make the least direct gap 3.25 eV, as in HSE06. The coupling narrows r²SCAN's least direct gap by 0.49 eV, to 1.40 eV, which the shift makes 2.76 eV. It narrows r²SCAN's band gap by 0.49 eV, and the same change turns the 3.25 eV in HSE06 into 2.76 eV.", "Direct absorption that is under 1 per μm, but can still matter in a thick piece, begins at the least direct gap of 2.76 eV.", "Some polarisation reaches 1 per μm at 3.09 eV, and at 3.24 eV all of them do, a spread of 0.15 eV. By axis, it is first reached at 3.09 eV across c and 3.24 eV along c.", "Up to 10 eV, the mean ε₂, smoothed by 0.1 eV, has peaks of 6.9 at 5.2 eV and 6.6 at 7.3 eV.", "Sunlight (AM1.5G) offers 3.5 mA/cm² above the band gap of 2.76 eV, of which a film 500 nm thick on a mirror, with no reflection at its front, absorbs 1.7. With only the radiative loss of a perfect absorber with that gap, a film's efficiency would be 3.8%.", "Without the coupling, by the same functional and shift, absorption would reach 1 per μm at 3.58 eV, which is 0.33 eV above its band gap of 3.25 eV; the spread between polarisations would be 0.12 eV; the index at 589 nm would be 2.51; the Abbe number would be 16.0; a film's efficiency would be 1.0%.", "With an empty 5f shell, the real absorption can begin far under HSE06's gap. UO₃'s begins about 1 eV under it (Wei et al., Chem. Sci. 16, 6744, 2025), and uranyl salts absorb from 2.5 eV (Skrodzki et al., Sci. Rep. 8, 11629, 2018), though our HSE06 gives UO₂F₂ a gap of 5.0 eV. r²SCAN misplaces the f levels of Pa and uranium, so the transitions from or to them are unreliable."]}, "run_times": {"this_property": ["r²SCAN single point (15 atoms, 50 k-points): 8 s on 4 vCPUs (Intel Xeon).", "HSE06 single point with band energies (15 atoms, 50 k-points, bands at 3 k-points): 83 s on 16 vCPUs (Intel Xeon).", "r²SCAN+SOC single point with band energies (15 atoms, 50 k-points, with a search for the band edges over many further k-points): 11 s on 16 vCPUs (AMD EPYC).", "r²SCAN+SOC single point with independent-particle optics (15 atoms, 4×4×4 k-mesh, 16×16×16 k-mesh for the optics, 198 empty bands): 47 min on 32 vCPUs (Intel Xeon).", "r²SCAN single point with independent-particle optics (15 atoms, 4×4×4 k-mesh, 16×16×16 k-mesh for the optics, 159 bands): 86 s on 16 vCPUs (Intel Xeon).", "r²SCAN single point with independent-particle optics (15 atoms, 4×4×4 k-mesh, 159 bands, k·p interpolation between the k-points): 61 s on 4 vCPUs (Intel Xeon).", "Together these used 26 vCPU-hours."]}}